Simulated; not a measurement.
{"material": "amorphous SiO₂/largely crystalline HfO₂ with an oxide layer of 50% Sc and 50% V", "family": "dipole layers between amorphous silica and largely crystalline hafnia", "design": {"dopant": "Sc", "codopant": "V", "share": 50}, "added_cations_1e14_per_cm2": {"Sc": 3.63, "V": 3.63}, "method": "Learned potentials made this structure. NEP89 quenched the two films, and PET-MAD relaxed them, and then, with every mass set to 25 u, melted the middle of the stack at 5000 K, held it at 3200 K for 4.5 ps, cooled it to 1400 K in 9 ps and then to 100 K, and relaxed it. r²SCAN at 500 eV (PAW, Γ point, dipole correction) then relaxed it for up to 12 steps, towards 0.12 eV/Å. Atoms tagged 0 stayed where the potentials put them, and those tagged 2 moved as one body. The undoped stacks' and crystalline oxides' values were calculated beforehand in the DFT code, with the same PAW files. A threshold shift is the vacuum step of a blank, which is the same stack with a layer of HfO₂, less this stack's.", "check_against_measurements": "This method missed its check: for six elements, differences between mean shifts were 0.32 V off, where 0.25 was allowed and predicting no change gives 0.44. That supports a large change's direction, and not its size. The other quantities are unchecked. Measured with Sc alone, in other stacks: −0.05 V for a whole film of its oxide, with fixed charge taken out (Adachi et al., ECS Transactions 11(4), 157, 2007). No measured shift was compared for V.", "limits": "There is no silicon channel, gate metal or fixed charge, and the layer was put at the interface by hand. The potentials have no explicit long-range electrostatics. PET-MAD's energies favour large dipoles more than r²SCAN's do, so it probably exaggerates differences between layers. The slab's free faces can set its gap. The melt's height is fixed by an assumed volume for each oxide, which the added thickness mostly repeats.", "note": "This is one small glass. Its step scatters from glass to glass by 0.6 to 1.2 V, depending on the layer, so only the mean of many is a prediction. A state's shares are as the DFT code divides it among the atoms, and another division would give other shares.", "zero_of_the_shifts": "The blank only adds HfO₂ to HfO₂, which should shift nothing, yet its vacuum step lies 0.26 ± 0.05 V from that of the stack with no layer, for an unknown cause. So the zero of these shifts is unsure by about that much, and those from the blank were mostly more negative than the measured ones. This layer's mean shift is negative from the blank and positive from the stack with no layer, so the calculation doesn't show which way it moves a threshold.", "threshold_shift_of_all_cells_V": {"mean": -0.174, "standard_error": 0.071, "cells": 126, "mean_from_the_stack_with_no_layer": 0.092}, "r2SCAN": {"vacuum_step_hafnia_less_silica_eV": -0.504, "slab_gap_eV": 1.993, "highest_filled_state_shares": {"O": 0.93, "Si": 0.0, "Hf": 0.05, "V": 0.0, "Sc": 0.01}, "lowest_empty_state_shares": {"O": 0.21, "Si": 0.0, "Hf": 0.01, "V": 0.77, "Sc": 0.01}, "threshold_shift_V": -0.879, "largest_force_left_eV_per_angstrom": 0.261, "dopants": {"Sc": {"effective_coordination_number": 4.43, "oxygen_bond_angstrom": 2.048, "share_of_its_oxygens_on_Si": 0.11, "share_of_its_oxygens_on_Hf": 0.58}, "V": {"effective_coordination_number": 3.87, "oxygen_bond_angstrom": 1.716, "share_of_its_oxygens_on_Si": 0.07, "share_of_its_oxygens_on_Hf": 0.4}}, "Si_O_Si_bridges": 47, "oxygens_on_one_Si": 2, "O_O_bonds": 0}, "structure_from_the_learned_potentials": {"cell_angstrom": [10.5, 10.5, 30.0], "elements": "O O O O O O O O Si O Si O O O Si O Si O O Si O Si O O Si Si Si O O O Si O O O Si O Si O O O Si O O O O O O O O Si Si Si Si O Si O O O O Si O O Si O Si O Si O O O Si Si Hf O O Hf Hf O O O O Hf O O O O O Hf O Hf O O O O Hf O O Hf O Hf O Hf O O O O O O Hf O O O O Hf Hf Hf O Hf O O Hf O O O Hf O Hf O O O Hf Hf O O Hf O Hf O O O Hf O Hf O V O Sc O O Sc O O V O O Sc O Sc O O O V O O O O V O", "tags": "001010101101101100101000000111100101010101101000101000101111001110101011212122221212212111121121211212122211222212112122112122122122112111121211111111111111111111111111", "positions_angstrom": [[5.346, 7.885, 5.798], [6.791, 5.822, 6.199], [6.689, 10.284, 10.613], [0.037, 2.566, 7.014], [6.329, 6.304, 12.514], [3.437, 4.273, 8.433], [8.797, 5.395, 12.457], [1.665, 0.792, 6.046], [3.741, 9.032, 11.537], [7.435, 2.129, 10.566], [1.586, 2.216, 6.808], [7.329, 4.984, 10.307], [0.755, 9.295, 10.736], [2.336, 8.826, 7.544], [7.752, 0.72, 9.818], [1.795, 3.506, 10.246], [7.77, 0.373, 6.647], [4.191, 5.452, 6.174], [6.868, 3.67, 12.582], [1.474, 7.513, 8.021], [5.369, 1.626, 12.28], [8.383, 5.905, 6.468], [7.542, 0.557, 8.242], [5.347, 9.317, 7.994], [9.937, 8.491, 6.258], [5.214, 8.133, 9.109], [2.143, 9.734, 6.183], [0.569, 4.087, 12.388], [5.175, 8.832, 12.26], [3.962, 8.604, 9.992], [10.428, 0.066, 11.269], [5.153, 6.782, 8.194], [8.458, 3.424, 8.333], [2.837, 2.588, 12.491], [2.932, 2.97, 9.248], [3.318, 0.094, 11.66], [5.375, 6.476, 6.596], [7.667, 8.858, 12.597], [8.534, 5.994, 8.093], [2.575, 8.049, 12.04], [9.028, 3.075, 6.835], [9.097, 4.169, 16.499], [9.893, 4.891, 10.102], [8.937, 9.77, 6.348], [0.391, 6.723, 11.791], [9.098, 7.178, 5.721], [3.725, 9.862, 5.742], [1.899, 6.135, 7.241], [9.258, 0.279, 10.184], [8.52, 4.809, 9.204], [6.562, 8.883, 11.394], [2.922, 4.879, 7.002], [5.168, 9.394, 6.366], [10.449, 7.977, 7.712], [8.443, 10.139, 13.371], [0.84, 8.941, 5.479], [6.47, 7.874, 10.13], [0.713, 1.471, 11.451], [9.925, 10.175, 12.744], [1.386, 2.905, 11.674], [6.382, 10.398, 5.933], [2.355, 1.893, 8.194], [1.31, 7.8, 11.037], [4.03, 2.207, 10.154], [6.897, 2.137, 12.113], [8.192, 1.866, 6.138], [3.928, 1.582, 11.643], [2.261, 3.598, 6.21], [1.666, 7.186, 9.586], [8.988, 4.465, 5.984], [10.169, 5.282, 11.662], [7.262, 5.149, 11.962], [3.88, 2.39, 24.096], [5.925, 9.772, 14.767], [2.592, 4.143, 24.466], [5.441, 7.63, 19.188], [1.215, 4.142, 22.996], [0.093, 9.392, 22.7], [7.873, 5.885, 22.505], [7.867, 9.387, 22.505], [4.163, 9.279, 18.858], [3.877, 9.39, 24.097], [8.605, 9.681, 14.892], [5.346, 5.891, 22.698], [5.031, 7.64, 24.517], [6.716, 4.047, 20.798], [2.619, 9.39, 22.513], [5.604, 4.223, 19.13], [7.395, 6.518, 15.25], [8.098, 2.328, 20.445], [9.388, 5.674, 18.712], [7.837, 7.639, 24.458], [9.235, 0.539, 20.364], [1.402, 4.182, 20.868], [1.214, 7.643, 22.998], [1.733, 5.207, 18.544], [2.586, 0.64, 24.468], [5.474, 0.455, 19.125], [4.254, 5.762, 18.733], [3.883, 5.89, 24.094], [9.388, 2.521, 18.719], [6.466, 4.141, 22.991], [1.465, 0.653, 20.807], [10.278, 7.643, 24.521], [5.033, 4.14, 24.518], [2.589, 7.643, 24.469], [5.305, 0.559, 17.123], [9.227, 4.123, 20.76], [9.126, 9.39, 24.089], [2.623, 5.894, 22.512], [0.095, 2.392, 22.7], [5.342, 9.392, 22.701], [3.974, 4.143, 20.658], [9.128, 2.391, 24.09], [7.978, 2.748, 17.102], [2.725, 9.282, 20.371], [5.029, 0.641, 24.52], [2.873, 2.438, 20.418], [7.836, 0.643, 24.454], [10.276, 0.641, 24.518], [0.047, 4.176, 19.237], [1.517, 9.664, 18.619], [7.839, 4.143, 24.467], [6.698, 7.65, 20.895], [6.459, 0.642, 22.988], [7.869, 2.399, 22.506], [2.775, 3.841, 17.503], [0.098, 5.893, 22.705], [10.28, 4.139, 24.52], [9.233, 7.771, 20.425], [1.212, 0.642, 22.996], [9.127, 5.889, 24.092], [0.52, 8.777, 16.119], [6.611, 4.171, 17.292], [6.462, 7.642, 22.988], [3.936, 4.848, 16.052], [2.797, 5.874, 20.348], [6.735, 9.342, 18.968], [4.017, 7.537, 20.61], [2.621, 2.388, 22.514], [8.269, 6.036, 20.4], [5.343, 2.392, 22.7], [8.098, 9.333, 20.47], [6.781, 2.191, 18.873], [2.022, 9.064, 17.006], [1.576, 7.618, 20.804], [3.477, 3.36, 14.589], [2.14, 3.016, 15.851], [9.483, 0.075, 17.516], [7.995, 5.809, 16.972], [8.634, 8.004, 17.185], [3.973, 0.746, 20.436], [5.77, 0.751, 15.526], [4.374, 7.098, 14.649], [6.828, 6.037, 18.958], [6.358, 7.564, 14.137], [6.707, 0.652, 20.888], [0.264, 0.818, 19.09], [7.31, 1.555, 15.653], [2.797, 10.161, 16.183], [1.527, 2.534, 18.774], [9.367, 9.26, 16.459], [5.48, 7.37, 17.017], [4.654, 1.907, 14.826], [2.776, 7.463, 16.879], [7.772, 1.07, 12.987], [4.198, 6.656, 16.224], [4.136, 2.798, 18.533]]}, "structure_after_r2SCAN": {"cell_angstrom": [10.5, 10.5, 30.0], "elements": "O O O O O O O O Si O Si O O O Si O Si O O Si O Si O O Si Si Si O O O Si O O O Si O Si O O O Si O O O O O O O O Si Si Si Si O Si O O O O Si O O Si O Si O Si O O O Si Si Hf O O Hf Hf O O O O Hf O O O O O Hf O Hf O O O O Hf O O Hf O Hf O Hf O O O O O O Hf O O O O Hf Hf Hf O Hf O O Hf O O O Hf O Hf O O O Hf Hf O O Hf O Hf O O O Hf O Hf O V O Sc O O Sc O O V O O Sc O Sc O O O V O O O O V O", "tags": "001010101101101100101000000111100101010101101000101000101111001110101011212122221212212111121121211212122211222212112122112122122122112111121211111111111111111111111111", "positions_angstrom": [[5.346, 7.885, 5.798], [6.791, 5.822, 6.199], [6.482, 10.269, 10.587], [0.037, 2.566, 7.014], [6.208, 6.21, 12.428], [3.437, 4.273, 8.433], [8.758, 5.515, 12.417], [1.665, 0.792, 6.046], [3.736, 9.028, 11.526], [7.366, 2.065, 10.604], [1.586, 2.216, 6.808], [7.321, 4.941, 10.292], [0.627, 9.205, 10.816], [2.336, 8.826, 7.544], [7.628, 0.656, 9.843], [1.749, 3.481, 10.215], [7.77, 0.373, 6.647], [4.191, 5.452, 6.174], [7.026, 3.635, 12.613], [1.474, 7.513, 8.021], [5.282, 1.778, 12.384], [8.383, 5.905, 6.468], [7.542, 0.557, 8.242], [5.347, 9.317, 7.994], [9.937, 8.491, 6.258], [5.214, 8.133, 9.109], [2.143, 9.734, 6.183], [0.407, 3.956, 12.35], [5.148, 8.753, 12.266], [3.956, 8.599, 9.982], [10.302, -0.014, 11.32], [5.153, 6.782, 8.194], [8.458, 3.424, 8.333], [2.657, 2.502, 12.483], [2.932, 2.97, 9.248], [3.344, 0.09, 11.658], [5.375, 6.476, 6.596], [7.704, 8.838, 12.468], [8.534, 5.994, 8.093], [2.567, 8.062, 12.034], [9.028, 3.075, 6.835], [8.392, 3.761, 16.911], [9.886, 4.9, 10.092], [8.937, 9.77, 6.348], [0.492, 6.604, 11.825], [9.098, 7.178, 5.721], [3.725, 9.862, 5.742], [1.899, 6.135, 7.241], [9.082, 0.105, 10.275], [8.52, 4.809, 9.204], [6.523, 8.853, 11.385], [2.922, 4.879, 7.002], [5.168, 9.394, 6.366], [10.449, 7.977, 7.712], [8.348, 10.056, 13.391], [0.84, 8.941, 5.479], [6.474, 7.856, 10.11], [0.59, 1.404, 11.309], [9.866, 10.225, 12.849], [1.264, 2.825, 11.592], [6.382, 10.398, 5.933], [2.355, 1.893, 8.194], [1.3, 7.755, 11.063], [4.0, 2.232, 10.202], [6.857, 2.113, 12.168], [8.192, 1.866, 6.138], [3.872, 1.607, 11.696], [2.261, 3.598, 6.21], [1.656, 7.198, 9.587], [8.988, 4.465, 5.984], [10.133, 5.254, 11.663], [7.244, 5.116, 11.945], [2.79, 1.988, 24.176], [5.402, 9.26, 14.879], [1.501, 3.741, 24.546], [4.43, 7.184, 19.202], [0.124, 3.74, 23.076], [-0.998, 8.99, 22.78], [6.782, 5.483, 22.586], [6.777, 8.985, 22.585], [2.934, 8.741, 18.614], [2.787, 8.988, 24.177], [8.315, 9.532, 14.887], [4.255, 5.489, 22.778], [3.941, 7.238, 24.597], [5.625, 3.594, 20.881], [1.528, 8.988, 22.594], [4.647, 3.822, 19.171], [6.693, 5.955, 15.279], [7.089, 1.94, 20.556], [8.448, 5.459, 18.874], [6.746, 7.237, 24.538], [8.166, 0.123, 20.482], [0.32, 3.792, 20.919], [0.124, 7.241, 23.078], [0.748, 4.821, 18.6], [1.496, 0.238, 24.548], [4.47, 0.174, 19.123], [3.265, 5.319, 18.798], [2.792, 5.488, 24.174], [8.414, 2.07, 18.889], [5.376, 3.74, 23.071], [0.412, 0.294, 20.928], [9.187, 7.241, 24.601], [3.943, 3.739, 24.599], [1.498, 7.241, 24.55], [4.505, 0.123, 17.108], [8.157, 3.755, 20.775], [8.035, 8.988, 24.169], [1.532, 5.492, 22.593], [-0.995, 1.99, 22.78], [4.251, 8.99, 22.781], [2.898, 3.715, 20.692], [8.037, 1.989, 24.17], [7.12, 2.34, 17.229], [1.635, 8.853, 20.447], [3.938, 0.239, 24.601], [1.809, 2.01, 20.502], [6.745, 0.241, 24.534], [9.185, 0.239, 24.598], [-1.004, 3.827, 19.225], [0.532, 9.32, 18.781], [6.748, 3.741, 24.547], [5.627, 7.244, 20.959], [5.368, 0.24, 23.069], [6.779, 1.997, 22.586], [1.848, 3.454, 17.591], [-0.992, 5.491, 22.785], [9.19, 3.738, 24.6], [8.177, 7.465, 20.573], [0.122, 0.24, 23.076], [8.037, 5.487, 24.172], [-0.189, 8.345, 16.55], [5.778, 3.778, 17.372], [5.371, 7.24, 23.068], [3.095, 4.411, 16.118], [1.753, 5.448, 20.417], [5.566, 8.959, 19.056], [2.971, 7.178, 20.59], [1.53, 1.986, 22.594], [7.271, 5.71, 20.519], [4.252, 1.99, 22.78], [6.985, 8.975, 20.56], [5.83, 1.777, 18.918], [1.503, 8.757, 17.306], [0.52, 7.199, 20.891], [2.791, 2.833, 14.745], [1.372, 2.536, 15.929], [8.574, -0.305, 17.621], [7.157, 5.464, 17.098], [7.735, 7.659, 17.051], [2.892, 0.264, 20.349], [5.088, 0.267, 15.532], [3.859, 6.551, 14.527], [5.846, 5.639, 19.058], [5.82, 7.159, 14.18], [5.607, 0.285, 20.944], [-0.754, 0.415, 19.201], [6.536, 1.217, 15.675], [1.916, 9.98, 16.417], [0.562, 2.152, 18.83], [8.706, 8.888, 16.544], [4.671, 6.856, 17.061], [3.902, 1.252, 14.702], [2.09, 7.161, 16.555], [7.633, 0.982, 13.044], [3.452, 6.218, 16.104], [3.222, 2.356, 18.565]]}, "run_times": ["melt and quench of 2 cells with the learned potential PET-MAD, 64 runs (168 atoms): 1,994 to 5,073 s each on 4 vCPUs (AMD EPYC, Intel Xeon).", "r²SCAN relaxation, 128 runs (168 atoms): 128 to 999 s each on 16 vCPUs (AMD EPYC, Intel Xeon).", "HSE06 single point, 4 runs (168 atoms): 721 to 1,553 s each on 16 vCPUs (AMD EPYC, Intel Xeon)."]}